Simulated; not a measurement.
{"formula": "ScHfAu6", "space_group": "Pmm2", "property": "electric field gradients and quadrupole couplings", "method": {"name": "r²SCAN", "program": "dft", "known_error": "These runs use's own PAW data, which differ from the ground state's."}, "notes": ["The gradients are for atoms at rest. Vzz is the tensor's principal value of largest size. A coupling is the size of eQVzz/h, for the isotope's tabulated quadrupole moment Q (Stone, IAEA, INDC(NDS)-0833, 2021). A site's number counts its element's sites in the structure's order.", "Spin–orbit coupling is left out, which can move the gradients at and beside Hf and Au. In our tests it moved some heavy elements' by next to nothing, and Bi's in Bi₂Se₃ by over half."], "caution": "Some of these results are doubtful; see the notes after them.", "structure": {"cell": {"a": 4.842, "b": 5.98, "c": 4.96}, "sites": [["Sc", "1a", 0, 0, 0], ["Hf", "1d", 0.5, 0.5, 0.3115], ["Au", "1b", 0, 0.5, 0.0016], ["Au", "1c", 0.5, 0, 0.3127], ["Au", "2g", 0, 0.2537, 0.4938], ["Au", "2h", 0.5, 0.2488, 0.8171]], "relaxed_in": "r²SCAN", "starting_structure": "a calculated one from the Open Quantum Materials Database"}, "values": {"sites": {"Sc": {"Vzz_1e21_V_per_m2": 0.53, "asymmetry": 0.84, "isotope": "45Sc", "quadrupole_coupling_size_MHz": 2.8, "highest_NQR_line_MHz": 0.554}, "Hf": {"Vzz_1e21_V_per_m2": null}, "Au1": {"Vzz_1e21_V_per_m2": -8.71, "asymmetry": 0.34, "Vzz_axis": "along c", "isotope": "197Au", "quadrupole_coupling_size_MHz": 115, "highest_NQR_line_MHz": 58.7}, "Au2": {"Vzz_1e21_V_per_m2": 9.25, "asymmetry": 0.31, "Vzz_axis": "along a", "isotope": "197Au", "quadrupole_coupling_size_MHz": 122, "highest_NQR_line_MHz": 62.1}, "Au3": {"Vzz_1e21_V_per_m2": 5.42, "asymmetry": 0.38, "Vzz_axis": "at 83° to its shortest bond (to Au)", "isotope": "197Au", "quadrupole_coupling_size_MHz": 71.7, "highest_NQR_line_MHz": 36.7}, "Au4": {"Vzz_1e21_V_per_m2": 5.75, "asymmetry": 0.88, "Vzz_axis": "at 46° to its shortest bond (to Hf)", "isotope": "197Au", "quadrupole_coupling_size_MHz": 76.0, "highest_NQR_line_MHz": 42.7}}}, "ground_state": {"method": "r²SCAN", "program": "dft", "energy_above_hull_meV_per_atom": 4, "magnetic_order": "none"}, "notes_on_the_results": {"notes": ["In 10²¹ V/m², Vzz comes out as +0.57 (asymmetry 0.25) at Hf. That isn't given as a value, since it changes much with the k-points.", "By Löwdin's projections in the DFT code, Au1's d orbitals hold 9.64 electrons, and dxy + dx²−y² − (dxz + dyz)/2 − dz² is −0.01, with z along the axis of Vzz; Au2's d orbitals hold 9.64 electrons, and dxy + dx²−y² − (dxz + dyz)/2 − dz² is −0.01, with z along the axis of Vzz; Au4's d orbitals hold 9.63 electrons, and dxy + dx²−y² − (dxz + dyz)/2 − dz² is −0.02, with z along the axis of Vzz. These counts move charge from anions to cations, so they compare only between sites with like neighbours, and to about 0.03 electron. A positive imbalance makes Vzz more positive, but uneven p orbitals, which aren't counted, often outweigh it.", "The gradient at Au1, Au2, Au3 and Au4 is less sure than the known error says. Those of linear gold(I) were 11 to 38% too small, and those of square-planar gold(III) up to 1.9 mm/s off, most of all where the measured one is near zero.", "At Sc, a coarser mesh of k-points may change the gradient by up to a quarter, or by 0.04 × 10²¹ V/m² where it is small.", "Where the asymmetry is near 1, Vzz's sign and axis say little."]}, "run_times": {"this_property": ["r²SCAN single point with electric field gradients (8 atoms, 2,808 k-points): 3.6 min on 4 vCPUs (Intel Xeon).", "r²SCAN single point with electric field gradients on a coarser k-mesh as a check (8 atoms, 1,296 k-points): 3.0 min on 4 vCPUs (Intel Xeon).", "r²SCAN single point (8 atoms, 588 k-points): 60 s on 4 vCPUs (AMD EPYC).", "Together these used 31 vCPU-minutes."]}}